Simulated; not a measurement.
{"material": "amorphous SiO₂/largely crystalline HfO₂ with an oxide layer of 75% Rb and 25% Nb", "family": "dipole layers between amorphous silica and largely crystalline hafnia", "design": {"dopant": "Nb", "codopant": "Rb", "share": 75}, "added_cations_1e14_per_cm2": {"Nb": 1.81, "Rb": 5.44}, "method": "Learned potentials made this structure. NEP89 quenched the two films, and PET-MAD relaxed them, and then, with every mass set to 25 u, melted the middle of the stack at 5000 K, held it at 3200 K for 4.5 ps, cooled it to 1400 K in 9 ps and then to 100 K, and relaxed it. r²SCAN at 500 eV (PAW, Γ point, dipole correction) then relaxed it for up to 12 steps, towards 0.12 eV/Å. Atoms tagged 0 stayed where the potentials put them, and those tagged 2 moved as one body. The undoped stacks' and crystalline oxides' values were calculated beforehand in the DFT code, with the same PAW files. A threshold shift is the vacuum step of a blank, which is the same stack with a layer of HfO₂, less this stack's.", "check_against_measurements": "This method missed its check: for six elements, differences between mean shifts were 0.32 V off, where 0.25 was allowed and predicting no change gives 0.44. That supports a large change's direction, and not its size. The other quantities are unchecked. No measured shift was compared for Nb. No measured shift was compared for Rb.", "limits": "There is no silicon channel, gate metal or fixed charge, and the layer was put at the interface by hand. The potentials have no explicit long-range electrostatics. PET-MAD's energies favour large dipoles more than r²SCAN's do, so it probably exaggerates differences between layers. The slab's free faces can set its gap. The melt's height is fixed by an assumed volume for each oxide, which the added thickness mostly repeats.", "note": "This is one small glass. Its step scatters from glass to glass by 0.6 to 1.2 V, depending on the layer, so only the mean of many is a prediction. A state's shares are as the DFT code divides it among the atoms, and another division would give other shares.", "zero_of_the_shifts": "The blank only adds HfO₂ to HfO₂, which should shift nothing, yet its vacuum step lies 0.26 ± 0.05 V from that of the stack with no layer, for an unknown cause. So the zero of these shifts is unsure by about that much, and those from the blank were mostly more negative than the measured ones.", "threshold_shift_of_all_cells_V": {"mean": -1.664, "standard_error": 0.115, "cells": 126, "mean_from_the_stack_with_no_layer": -1.396}, "r2SCAN": {"vacuum_step_hafnia_less_silica_eV": 0.548, "slab_gap_eV": 2.752, "highest_filled_state_shares": {"Si": 0.0, "O": 0.91, "Hf": 0.06, "Rb": 0.03, "Nb": 0.0}, "lowest_empty_state_shares": {"Si": 0.4, "O": 0.58, "Hf": 0.0, "Rb": 0.02, "Nb": 0.0}, "threshold_shift_V": -2.175, "largest_force_left_eV_per_angstrom": 0.062, "dopants": {"Nb": {"effective_coordination_number": 4.41, "oxygen_bond_angstrom": 1.9, "share_of_its_oxygens_on_Si": 0.33, "share_of_its_oxygens_on_Hf": 0.44}, "Rb": {"effective_coordination_number": 4.74, "oxygen_bond_angstrom": 2.875, "share_of_its_oxygens_on_Si": 0.59, "share_of_its_oxygens_on_Hf": 0.36}}, "Si_O_Si_bridges": 44, "oxygens_on_one_Si": 8, "O_O_bonds": 0}, "structure_from_the_learned_potentials": {"cell_angstrom": [10.5, 10.5, 30.0], "elements": "Si Si O O Si O O Si O Si Si Si O O O O Si Si O O O O Si O O O O O Si O Si O O O O O Si O Si O Si O O O O O O O O O Si O Si Si Si Si O Si O O O O O Si Si O O O O O O Si O O O O O O Hf O O O O O Hf O O Hf O Hf O O Hf O O O Hf Hf O Hf Hf O O Hf O O O O Hf Hf O Hf Hf Hf O O O O Hf O O O O O O O Hf O Hf Hf O O Hf O O O O Hf Hf Hf O Hf O O Rb O O Nb O Nb O Rb O Rb O Rb Rb O Rb O", "tags": "1001111011100101110100101010010110101001110001111110100011100001001110101122122121122222211111211212222112122221212111122211111121222121212111221111111111111111", "positions_angstrom": [[8.551, 2.771, 11.479], [10.06, 7.42, 6.547], [2.42, 7.739, 7.685], [3.626, 8.098, 10.047], [5.015, 8.925, 17.038], [0.731, 3.489, 9.734], [6.544, 5.684, 10.31], [6.4, 3.985, 7.093], [5.885, 10.274, 10.899], [2.384, 1.073, 12.212], [6.641, 3.714, 13.668], [7.18, 6.887, 6.24], [9.618, 8.591, 7.598], [4.014, 0.94, 12.32], [2.889, 2.609, 8.609], [0.338, 9.086, 9.676], [0.871, 3.415, 11.35], [7.916, 5.212, 9.59], [6.654, 5.325, 6.15], [0.863, 4.914, 12.031], [2.307, 5.9, 5.889], [6.117, 7.909, 5.51], [5.305, 5.081, 11.18], [0.992, 3.598, 7.083], [4.243, 4.349, 10.206], [8.722, 7.001, 5.681], [8.939, 6.554, 9.528], [6.251, 1.048, 8.657], [8.091, 9.01, 7.963], [5.679, 4.075, 12.366], [3.432, 8.661, 8.535], [1.804, 0.341, 10.854], [1.617, 0.547, 13.47], [0.709, 1.144, 8.53], [7.87, 2.895, 12.919], [4.889, 4.062, 7.662], [1.034, 6.45, 11.579], [2.571, 5.163, 8.364], [4.986, 8.916, 6.135], [2.289, 7.229, 12.246], [1.366, 10.386, 9.381], [1.052, 6.573, 9.95], [0.806, 8.001, 5.642], [0.138, 6.085, 7.307], [6.625, 2.439, 6.512], [5.942, 2.506, 14.557], [7.958, 1.477, 10.674], [10.187, 7.441, 11.69], [10.113, 2.503, 11.844], [8.572, 4.128, 10.604], [3.735, 7.682, 11.603], [2.778, 10.134, 8.528], [10.228, 7.542, 9.993], [1.266, 2.675, 8.418], [3.678, 4.028, 8.729], [6.469, 0.862, 7.032], [4.676, 6.406, 11.865], [5.154, 10.306, 12.351], [7.046, 4.953, 14.529], [7.447, 4.266, 8.292], [7.717, 10.283, 6.976], [4.834, 8.659, 7.741], [3.55, 8.438, 5.448], [7.0, 0.39, 9.937], [1.484, 5.181, 7.138], [7.299, 7.582, 7.726], [2.183, 2.693, 11.925], [7.922, 9.598, 9.465], [6.387, 7.989, 17.081], [5.354, 0.035, 6.107], [4.353, 8.866, 12.509], [2.321, 7.546, 6.07], [5.032, 7.862, 20.436], [8.281, 0.273, 15.557], [3.654, 4.352, 24.501], [6.1, 7.846, 24.548], [7.785, 0.773, 20.838], [6.42, 6.094, 22.736], [7.536, 0.847, 23.016], [2.569, 6.15, 18.967], [3.699, 6.091, 22.54], [6.403, 1.352, 17.074], [2.571, 7.843, 20.925], [8.953, 9.594, 22.54], [7.537, 4.346, 23.022], [8.907, 7.847, 24.497], [3.653, 0.847, 24.492], [2.288, 7.844, 23.018], [6.095, 0.842, 24.541], [1.266, 4.377, 18.866], [5.326, 5.894, 18.856], [0.069, 2.614, 18.83], [9.133, 9.582, 20.384], [7.825, 5.967, 18.917], [8.901, 0.849, 24.493], [2.387, 9.61, 18.991], [1.288, 7.784, 19.332], [10.201, 6.094, 24.125], [10.363, 7.853, 20.801], [2.288, 4.346, 23.022], [4.953, 9.592, 24.12], [6.418, 2.597, 22.734], [1.173, 9.595, 22.738], [6.519, 4.292, 19.444], [5.302, 2.737, 18.941], [6.099, 4.342, 24.552], [0.052, 6.212, 18.826], [8.947, 2.6, 22.54], [4.95, 6.093, 24.128], [2.285, 0.846, 23.021], [3.698, 2.602, 22.542], [9.259, 6.086, 20.413], [7.54, 7.844, 23.022], [3.867, 2.61, 20.417], [1.169, 6.094, 22.731], [10.341, 0.753, 20.491], [2.585, 2.51, 18.818], [7.781, 7.943, 20.688], [9.271, 2.609, 20.399], [8.905, 4.352, 24.498], [3.701, 9.592, 22.536], [1.168, 2.595, 22.731], [2.538, 0.883, 20.864], [5.098, 4.349, 20.861], [2.578, 4.309, 20.819], [10.308, 4.375, 20.574], [1.289, 0.947, 19.062], [6.299, 10.435, 13.454], [10.2, 9.594, 24.127], [3.909, 6.043, 20.441], [0.85, 7.842, 24.548], [0.844, 0.846, 24.55], [4.95, 2.595, 24.127], [5.052, 0.794, 20.531], [0.848, 4.342, 24.548], [7.832, 4.365, 20.96], [3.657, 7.845, 24.49], [3.883, 9.617, 20.365], [10.199, 2.595, 24.125], [6.507, 7.556, 19.05], [8.023, 10.003, 18.553], [6.519, 1.003, 19.106], [6.424, 9.593, 22.728], [8.947, 6.097, 22.54], [6.704, 7.586, 14.212], [3.716, 8.062, 16.882], [10.34, 9.188, 18.708], [6.477, 0.837, 15.351], [1.324, 4.511, 16.991], [9.456, 9.94, 17.032], [0.475, 0.525, 17.056], [3.978, 5.391, 16.466], [5.228, 9.68, 18.55], [2.05, 8.889, 15.023], [9.802, 8.509, 16.052], [9.265, 5.587, 16.365], [9.546, 10.221, 12.925], [7.817, 2.676, 19.011], [1.685, 2.46, 15.411], [5.159, 9.976, 15.777]]}, "structure_after_r2SCAN": {"cell_angstrom": [10.5, 10.5, 30.0], "elements": "Si Si O O Si O O Si O Si Si Si O O O O Si Si O O O O Si O O O O O Si O Si O O O O O Si O Si O Si O O O O O O O O O Si O Si Si Si Si O Si O O O O O Si Si O O O O O O Si O O O O O O Hf O O O O O Hf O O Hf O Hf O O Hf O O O Hf Hf O Hf Hf O O Hf O O O O Hf Hf O Hf Hf Hf O O O O Hf O O O O O O O Hf O Hf Hf O O Hf O O O O Hf Hf Hf O Hf O O Rb O O Nb O Nb O Rb O Rb O Rb Rb O Rb O", "tags": "1001111011100101110100101010010110101001110001111110100011100001001110101122122121122222211111211212222112122221212111122211111121222121212111221111111111111111", "positions_angstrom": [[8.507, 2.771, 11.492], [10.06, 7.42, 6.547], [2.42, 7.739, 7.685], [3.611, 8.074, 10.033], [4.631, 8.944, 16.947], [0.708, 3.502, 9.712], [6.512, 5.726, 10.244], [6.4, 3.985, 7.093], [5.837, 10.253, 10.869], [2.348, 1.09, 12.22], [6.572, 3.692, 13.625], [7.18, 6.887, 6.24], [9.618, 8.591, 7.598], [3.973, 0.934, 12.288], [2.889, 2.609, 8.609], [0.33, 9.077, 9.657], [0.836, 3.41, 11.333], [7.902, 5.224, 9.594], [6.654, 5.325, 6.15], [0.816, 4.906, 12.015], [2.307, 5.9, 5.889], [6.117, 7.909, 5.51], [5.306, 5.095, 11.142], [0.992, 3.598, 7.083], [4.229, 4.361, 10.19], [8.722, 7.001, 5.681], [8.934, 6.562, 9.521], [6.251, 1.048, 8.657], [8.091, 9.01, 7.963], [5.715, 4.032, 12.248], [3.432, 8.661, 8.535], [1.782, 0.319, 10.867], [1.58, 0.616, 13.497], [0.709, 1.144, 8.53], [7.843, 2.858, 12.941], [4.889, 4.062, 7.662], [1.013, 6.436, 11.57], [2.571, 5.163, 8.364], [4.986, 8.916, 6.135], [2.278, 7.196, 12.232], [1.361, 10.385, 9.391], [1.039, 6.568, 9.94], [0.806, 8.001, 5.642], [0.138, 6.085, 7.307], [6.625, 2.439, 6.512], [5.777, 2.531, 14.473], [7.915, 1.477, 10.681], [10.176, 7.432, 11.69], [10.076, 2.497, 11.804], [8.511, 4.139, 10.628], [3.718, 7.666, 11.595], [2.778, 10.134, 8.528], [10.224, 7.544, 10.003], [1.266, 2.675, 8.418], [3.678, 4.028, 8.729], [6.469, 0.862, 7.032], [4.667, 6.397, 11.845], [5.106, 10.297, 12.33], [6.966, 4.957, 14.446], [7.447, 4.266, 8.292], [7.717, 10.283, 6.976], [4.834, 8.659, 7.741], [3.55, 8.438, 5.448], [6.974, 0.378, 9.949], [1.484, 5.181, 7.138], [7.299, 7.582, 7.726], [2.162, 2.693, 11.86], [7.907, 9.599, 9.458], [5.955, 7.943, 17.029], [5.354, 0.035, 6.107], [4.306, 8.862, 12.485], [2.321, 7.546, 6.07], [4.633, 7.812, 20.338], [7.987, 0.328, 15.622], [3.247, 4.267, 24.457], [5.693, 7.761, 24.505], [7.376, 0.689, 20.791], [6.012, 6.009, 22.693], [7.129, 0.761, 22.973], [2.19, 6.095, 18.91], [3.292, 6.006, 22.497], [5.994, 1.373, 17.036], [2.185, 7.749, 20.886], [8.546, 9.509, 22.496], [7.13, 4.26, 22.979], [8.5, 7.761, 24.454], [3.246, 0.762, 24.448], [1.881, 7.758, 22.974], [5.688, 0.757, 24.498], [0.893, 4.283, 18.854], [4.924, 5.815, 18.801], [-0.314, 2.526, 18.814], [8.707, 9.482, 20.35], [7.429, 5.884, 18.856], [8.494, 0.763, 24.449], [1.943, 9.508, 18.976], [0.88, 7.682, 19.317], [9.794, 6.009, 24.082], [9.96, 7.752, 20.777], [1.881, 4.26, 22.979], [4.546, 9.507, 24.076], [6.011, 2.511, 22.69], [0.766, 9.51, 22.695], [6.12, 4.215, 19.401], [4.903, 2.656, 18.913], [5.691, 4.256, 24.508], [-0.332, 6.086, 18.792], [8.54, 2.514, 22.496], [4.543, 6.008, 24.084], [1.878, 0.761, 22.977], [3.291, 2.517, 22.498], [8.855, 5.985, 20.374], [7.132, 7.759, 22.978], [3.485, 2.529, 20.388], [0.762, 6.008, 22.688], [9.926, 0.633, 20.438], [2.219, 2.388, 18.781], [7.368, 7.85, 20.631], [8.864, 2.52, 20.365], [8.498, 4.267, 24.454], [3.294, 9.507, 22.492], [0.761, 2.51, 22.687], [2.135, 0.804, 20.825], [4.704, 4.278, 20.818], [2.182, 4.232, 20.739], [9.909, 4.28, 20.549], [0.904, 0.874, 19.065], [6.249, 10.433, 13.423], [9.793, 9.508, 24.084], [3.516, 5.973, 20.395], [0.443, 7.757, 24.504], [0.437, 0.761, 24.506], [4.543, 2.51, 24.083], [4.65, 0.707, 20.504], [0.441, 4.257, 24.505], [7.433, 4.287, 20.909], [3.25, 7.76, 24.447], [3.468, 9.543, 20.329], [9.792, 2.51, 24.081], [6.111, 7.464, 18.986], [7.621, 9.944, 18.496], [6.114, 0.925, 19.074], [6.017, 9.508, 22.685], [8.54, 6.011, 22.496], [6.697, 7.628, 14.356], [3.299, 8.146, 16.732], [9.87, 8.982, 18.64], [6.214, 0.855, 15.342], [1.053, 4.335, 16.969], [9.114, 9.834, 17.025], [0.146, 0.386, 17.054], [3.528, 5.504, 16.434], [4.791, 9.692, 18.45], [1.622, 8.795, 14.895], [9.381, 8.478, 15.896], [9.035, 5.375, 16.319], [9.405, 10.412, 13.165], [7.424, 2.6, 18.968], [2.106, 2.135, 15.822], [4.884, 9.974, 15.675]]}, "run_times": ["melt and quench of 2 cells with the learned potential PET-MAD, 64 runs (160 atoms): 2,134 to 6,205 s each on 4 vCPUs (AMD EPYC, Intel Xeon).", "r²SCAN relaxation, 126 runs (160 atoms): 122 to 906 s each on 16 vCPUs (AMD EPYC, Intel Xeon).", "HSE06 single point, 4 runs (160 atoms): 405 to 897 s each on 16 vCPUs (AMD EPYC, Intel Xeon)."]}